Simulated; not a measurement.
{"material": "amorphous Ni₅₄Si₂₇Zr₁₉", "nominal_atomic_percent": {"Ni": 54.0, "Si": 27.0, "Zr": 19.0}, "how_its_cells_were_made": "The learned potential PET-MAD-S 1.6 cooled 6 melts of about 100 atoms (starting temperature 2000 to 2300 K) at 22 to 26 K/ps, with its pressure corrected to DFT's, to 45% of their starting temperature, and then to 300 K in a few ps. VASP, in r²SCAN at one k-point, without spin, then relaxed each glass's atoms and volume at 0 K. So fast a quench leaves more disorder than a real glass has, and the composition may really crystallise or unmix.", "cells": 6, "density": {"method": "The volume that VASP's r²SCAN gave after the learned potential's quench.", "known_error": "Against 31 measured amorphous metals it was 3% high on average, and its root-mean-square error in a change was 9%.", "g_per_cm3": 7.15}, "resistivity": {"method": "Calculated by the Kubo–Greenwood formula, in r²SCAN without spin, by our plane-wave PAW DFT code, at 500 eV on a shifted 3×3×3 mesh. The formula's delta function is broadened to a half-width of 0.1 eV at 1/e of its height. The cells' conductivities are averaged over the axes and then over the cells. The structure is VASP's relaxed one, with no thermal motion, so the temperature enters only by the Fermi function. Spin–orbit coupling, localisation beyond the cell, and a real sample's impurities, voids and surfaces are left out.", "known_error": "It narrowly missed our bar on 93 measured amorphous metals with under 40% of Mn, Fe and Co. It was about 10% low on average, and the root-mean-square error of the logarithm was 26% (32% among films), against 53% for one constant. By a split made afterwards, the 71 that are based on transition metals give 21% against 28%, with 83% of clearly different pairs in the right order, where our bar is 85%. All ten that measure over 300 µΩ cm came out at 0.4 to 0.7 of that. Only one of the 93 held nitrogen, and none was a boride or phosphide of an early transition metal.", "numerical_tests": "In tests on other cells, a 4×4×4 mesh moved seven resistivities by −2 to +7%. In PBEsol, 200 atoms moved three glasses' by about 1%, and raised a better conductor's by 19%. Our own sum on VASP's matrix elements agreed within 3% in three cells, in r²SCAN and PBEsol.", "cautions": ["Some of these results are doubtful; see the notes after them."], "at_300_k_microohm_cm": 209.0, "its_standard_error_over_the_cells": 4.0, "by_cell_microohm_cm": {"1": 192.0, "2": 224.0, "3": 215.0, "4": 202.0, "5": 208.0, "6": 214.0}, "at_other_broadenings_microohm_cm": {"0.05 eV": 216.0, "0.2 eV": 199.0, "0.4 eV": 190.0}, "notes_on_the_results": {"cautions": ["In cells 2 and 5, the program found no broadening at which the conductivity is level at 300 K.", "The ten checked alloys that were calculated at over 200 µΩ cm came out at 0.5 to 1.4 of their measured values, and mostly too low."]}}, "thermal_conductivity": {"method": "The electrons' part is from the same Kubo–Greenwood sums, in r²SCAN without spin, by our plane-wave PAW DFT code. The vibrations' part is by the harmonic theory of Allen and Feldman, in r²SCAN without spin, by our plane-wave PAW DFT code. That relaxed the atoms of cells 1 and 2 again, and found the force constants by perturbation theory, at 500 eV and Γ with the levels smeared by 0.2 eV. They were interpolated to 4×4×4 wavevectors, and the theory's delta function was given a standard deviation of 0.64 meV. The structure is frozen at every temperature. Anharmonicity and the long free paths of sound waves are left out.", "known_error": "It failed our check on 17 totals from laboratories, with a root-mean-square error of the logarithm of 44%, against 42% for a guess from one resistivity for all. Without one paper's three Fe–Sn films, whose values are indirect, those are 27 and 39%. By a split made afterwards, the seven non-magnetic ones, all bulk glasses of Zr or Pd, give 9 and 15%, but are too few to judge by. The electrons' part has the resistivity's error. In five non-magnetic glasses the vibrations' part was 0.4 to 0.8 of what the measured total leaves after the Wiedemann–Franz law. Only room temperature was compared.", "cautions": ["Some of these results are doubtful; see the notes after them."], "total_at_300_k_w_per_m_k": 4.26, "electrons_part_at_300_k_w_per_m_k": 3.59, "their_lorenz_number_v2_per_k2": 2.5e-08, "vibrations_part_at_300_k_w_per_m_k": 0.67, "total_by_temperature_w_per_m_k": {"100 K": 1.67, "150 K": 2.36, "200 K": 3.0, "250 K": 3.63, "300 K": 4.26, "400 K": 5.53, "500 K": 6.81, "600 K": 8.1}, "notes_on_the_results": {"cautions": ["In cell 1, some interpolated modes away from Γ are imaginary, and are left out."]}}, "thermopower": {"method": "The same Kubo–Greenwood sums, in r²SCAN without spin, by our plane-wave PAW DFT code.", "known_error": "It isn't converged in the mesh or the broadening, and halving or doubling that flipped its sign in about a third of 270 alloys. In three papers' nine glasses, eight of them based on Ca or Ga, its sign was right, and its root-mean-square error was 4 µV/K, against 6 for guessing zero. It didn't follow their changes with composition.", "at_300_k_microvolt_per_k": 4.0, "its_standard_error_over_the_cells": 2.0, "at_other_broadenings_microvolt_per_k": {"0.05 eV": 6.7, "0.2 eV": 1.9}}, "density_of_states": {"method": "Our sums over the same levels, in r²SCAN without spin, by our plane-wave PAW DFT code, each broadened by exp(−x²/s²) with s = 0.15 eV, and counting both spins.", "known_error": "It wasn't checked against measurements. A measured Sommerfeld coefficient is larger than the bare one, by the electrons' coupling to vibrations and spins.", "at_the_fermi_level_per_ev_and_atom": 0.54, "bare_sommerfeld_coefficient_mj_per_k2_and_mole_of_atoms": 1.3, "by_depth_below_the_fermi_level_per_ev_and_atom": {"0.5 eV": 0.7, "1 eV": 1.1, "1.5 eV": 1.77, "2 eV": 1.87, "2.5 eV": 1.77, "3 eV": 1.77, "3.5 eV": 1.21, "4 eV": 0.81, "4.5 eV": 0.64, "5 eV": 0.45, "5.5 eV": 0.36, "6 eV": 0.32, "6.5 eV": 0.26, "7 eV": 0.06, "7.5 eV": 0.0, "8 eV": 0.07}}, "thermodynamics": {"method": "Our harmonic sums over the modes of cells 1 and 2, in r²SCAN without spin, by our plane-wave PAW DFT code, at constant volume and with no part for electrons or spins.", "known_error": "They weren't checked against measurements. They leave out anharmonicity, expansion, the glass transition and the configurational entropy.", "heat_capacity_j_per_g_k": {"100 K": 0.228, "150 K": 0.31, "200 K": 0.355, "250 K": 0.381, "300 K": 0.398, "400 K": 0.415, "500 K": 0.424, "600 K": 0.429}, "vibrational_entropy_at_300_k_j_per_k_and_mole_of_atoms": 28.9, "zero_point_energy_mev_per_atom": 39.9}, "run_times": ["r²SCAN ground state and Kubo–Greenwood sums in our DFT code, 6 runs (100 atoms): 160 to 197 s each on 16 vCPUs (AMD EPYC).", "r²SCAN relaxation, perturbation theory and Allen–Feldman sums in our DFT code, 2 runs (100 atoms): 625 to 706 s each on 16 vCPUs (AMD EPYC)."]}